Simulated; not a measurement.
{"formula": "TiTaW14", "space_group": "Cmmm", "property": "Bader charges", "method": {"name": "r²SCAN, with Bader's analysis of the density", "program": "our DFT code", "known_error": "In our tests on over 100 crystals, our DFT code's and VASP's mean charges of an element differed by 0.01 e in the median, and by about 0.3 e at most, in perchlorates, where our DFT code's match a calculation with all the electrons."}, "notes": ["Sites are numbered by element in the order of the structure's list, and are given only where an element's atoms differ by 0.05 e or more.", "A Bader charge is not an oxidation state: in a salt it's usually smaller, and in an alloy it also counts how the atoms share the space.", "Our own script averages the atoms' charges, and gives any maximum of the density on a bond between two like atoms of a non-metal or metalloid to those atoms.", "Electrons between the atoms, as in an electride, count as an atom's unless the density has a maximum there.", "The values leave out spin–orbit coupling."], "structure": {"cell": {"a": 6.344, "b": 8.981, "c": 8.973}, "sites": [["Ti", "2a", 0, 0, 0], ["Ta", "2b", 0.5, 0, 0], ["W", "2c", 0.5, 0, 0.5], ["W", "2d", 0, 0, 0.5], ["W", "4e", 0.25, 0.25, 0], ["W", "4f", 0.25, 0.25, 0.5], ["W", "8n", 0, 0.2493, 0.2498], ["W", "8o", 0.2493, 0, 0.2538]], "relaxed_in": "r²SCAN", "starting_structure": "a calculated one from the Alexandria database"}, "values": {"mean_charges_e": {"Ti": 1.29, "Ta": 0.73, "W": -0.14}, "charges_of_unlike_sites_e": {"W1": 0.01, "W2": 0.01, "W3": -0.4, "W4": -0.02, "W5": -0.1, "W6": -0.21}, "mean_basin_volumes_Å3": {"Ti": 9.4, "Ta": 14.2, "W": 16.6}}, "ground_state": {"method": "r²SCAN", "program": "our DFT code", "energy_above_hull_meV_per_atom": 10, "magnetic_order": "none"}, "run_times": {"this_property": ["Our DFT code, r²SCAN single point with Bader charges (16 atoms, 864 k-points): 55 s on 16 vCPUs (AMD EPYC)."]}}